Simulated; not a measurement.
{"formula": "C12H16O2", "space_group": "P-1", "property": "spin–orbit splittings at the band edges", "method": {"name": "r²SCAN with spin–orbit coupling", "program": "dft", "known_error": "In our tests on 11 semiconductors with no atom heavier than tellurium, r²SCAN's split-off energies were typically 5% under the measured ones (in Carrier and Wei, arXiv:cond-mat/0403409), while its gaps are usually too narrow, and its spin splittings have had only one test against measurement (Sakano et al., arXiv:1205.3005)."}, "notes": ["The bands, and so the gap, were made self-consistent with spin–orbit coupling, with no atom moved.", "The crystal has an inversion, which with time reversal keeps every level twofold, so no band's spins are split.", "Coordinates of k are in the reciprocal axes of the conventional cell.", "The remaining notes are on the crystal's structure and ground state.", "In a crystal of molecules, the gap in r²SCAN+rVV10 was typically 35 to 45% narrower than by G₀W₀ in our tests."], "values": {"r²SCAN_gap_without_the_coupling_eV": 3.57, "r²SCAN_gap_with_the_coupling_eV": 3.57, "valence_top_at": "zone-boundary point k = (0, 0, 0.5)", "conduction_bottom_at": "zone-boundary point k = (0.5, 0, 0)", "valence_spin_splitting_meV": 0, "valence_spin_splitting_coefficient_α_eV_Å": 0, "conduction_spin_splitting_meV": 0, "conduction_spin_splitting_coefficient_α_eV_Å": 0}, "structure": {"cell": {"a": 6.262, "b": 6.733, "c": 12.61, "alpha": 74.24, "beta": 77.62, "gamma": 68.33}, "sites": [["C", "2i", 0.0168, 0.2092, 0.0764], ["C", "2i", 0.0295, 0.7177, 0.6675], ["C", "2i", 0.0409, 0.5523, 0.7806], ["C", "2i", 0.0892, 0.8732, 0.7201], ["C", "2i", 0.1208, 0.9452, 0.2454], ["C", "2i", 0.1421, 0.6906, 0.8269], ["C", "2i", 0.1939, 0.1983, 0.3834], ["C", "2i", 0.1984, 0.3316, 0.7582], ["C", "2i", 0.2169, 0.0195, 0.1266], ["C", "2i", 0.2404, 0.599, 0.5909], ["C", "2i", 0.2721, 0.3566, 0.6343], ["C", "2i", 0.3909, 0.5831, 0.8503], ["H", "2i", 0.0742, 0.3289, 0.0108], ["H", "2i", 0.0815, 0.8537, 0.9603], ["H", "2i", 0.1234, 0.4605, 0.1721], ["H", "2i", 0.1894, 0.0707, 0.4584], ["H", "2i", 0.148, 0.3123, 0.6036], ["H", "2i", 0.2201, 0.3329, 0.406], ["H", "2i", 0.2115, 0.6567, 0.5038], ["H", "2i", 0.2256, 0.937, 0.6716], ["H", "2i", 0.2908, 0.8846, 0.0833], ["H", "2i", 0.3441, 0.1311, 0.3254], ["H", "2i", 0.3629, 0.0692, 0.1307], ["H", "2i", 0.3959, 0.629, 0.5987], ["H", "2i", 0.4029, 0.4534, 0.9256], ["H", "2i", 0.4454, 0.2449, 0.615], ["H", "2i", 0.4515, 0.7055, 0.8646], ["H", "2i", 0.5073, 0.5095, 0.7831], ["O", "2i", 0.202, 0.7685, 0.3058], ["O", "2i", 0.2514, 0.1619, 0.8272]], "relaxed_in": "r²SCAN+rVV10", "starting_structure": "a measured one from the Crystallography Open Database"}, "ground_state": {"method": "r²SCAN+rVV10", "program": "dft", "energy_above_hull_meV_per_atom": 152, "magnetic_order": "none"}, "notes_on_the_results": {"notes": ["Without the coupling, neither edge is a threefold level that lies clear of the other bands, so no split-off energy is given.", "The remaining notes are on the crystal's structure and ground state.", "Its volume ends 6% smaller than in the measured structure from which it began. The calculation leaves out thermal and zero-point expansion."]}, "run_times": {"this_property": ["r²SCAN single point, 2 runs (60 atoms): 5 s (24 k-points) and 14 s (90 k-points) on 16 vCPUs (AMD EPYC).", "r²SCAN single point with band energies, 3 runs (60 atoms, 24 k-points): from 10 s (bands at 30 k-points) to 18 s (bands at 114 k-points) on 16 vCPUs (AMD EPYC), summing to 42 s.", "r²SCAN+SOC single point with band energies (60 atoms, 24 k-points, with a search for the band edges over many further k-points): 21 s on 16 vCPUs (AMD EPYC).", "Together these used 22 vCPU-minutes."]}}